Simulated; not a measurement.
{"formula": "Sr5Te4Se", "space_group": "I4/mmm", "property": "lattice thermal conductivity", "of": {"temperature_K": 600}, "method": {"name": "the phonons' Boltzmann equation with three-phonon, four-phonon and isotope scattering, and wave-like tunnelling between branches, on forces from r²SCAN+rVV10", "program": "The DFT code, phono3py 4.13 and FourPhonon 1.3, with our own scripts for the force constants", "known_error": "In our test of r²SCAN near 300 K on 44 crystals that are bonded in three dimensions, it lay typically 13% above single crystals' measured values and 50% above polycrystals', and one in ten was off by a factor of 2."}, "notes": ["Te and Se are ordered here on sites with like surroundings, over which a real sample may mix them at random. The conductivity is the ordered model's. Scattering by disorder is left out, so the disordered alloy's may be several times lower, above all where it mixes unlike masses.", "The conductivity is a mean over directions, for the perfect lattice as it is at 0 K, whether or not that survives to this temperature.", "The force constants were fitted to the forces in 82 randomly displaced supercells, with Born charges found by perturbation theory with r²SCAN.", "The strongest bonds set the cubic forces' share, which says little of a loosely held atom.", "The carriers' medians are weighted by the heat that each mode carries, and that of the free path needn't be the product of the other two. These medians follow whichever modes still carry the heat, so more scattering can raise them.", "Branches are counted from the lowest at each wavevector.", "The phonons' mesh has 1,014 wavevectors, and a listed mode's share of the heat is that of all its equivalent wavevectors together. The modes nearest Γ also stand for the longer waves that the mesh misses, so their shares, and those of the lowest frequencies, depend on the mesh. The four-phonon rates are sampled at random, so the lifetime and share of a mode that is scattered mostly that way can be far off.", "Tunnelling between branches is in the conductivity, and is left out of the shares of the heat and of the medians.", "An element's sites are numbered in the order in which the structure lists them.", "Wavevectors q are in the reciprocal axes of the conventional cell.", "The values leave out spin–orbit coupling.", "The remaining notes are on the crystal's structure and ground state.", "The gap in r²SCAN+rVV10 is typically 20 to 30% too narrow, by our tests.", "With spin–orbit coupling a gap in r²SCAN+rVV10 is usually too narrow, so it needn't be nearer the real one than the gap without."], "values": {"conductivity_W_per_m_K": 2.9, "conductivity_by_axis_W_per_m_K": {"a": 3.2, "b": 3.2, "c": 2.3}, "isotopically_pure_conductivity_W_per_m_K": 3.0, "conductivity_in_100_nm_grains_W_per_m_K": 2.3, "conductivity_by_axis_within_one_100_nm_grain_W_per_m_K": {"a": 2.6, "b": 2.6, "c": 1.7}, "frequency_below_which_heat_is_carried_in_100_nm_grains_cm-1": {"50%": 59, "90%": 98}, "percent_of_heat_by_the_lowest_three_branches_in_100_nm_grains": 40, "lattice_thermal_diffusivity_mm2_per_s": 2.6, "isochoric_heat_capacity_MJ_per_m3_K": 1.15, "heat_carriers": {"median_free_path_nm": 14, "median_speed_km_per_s": 1.8, "median_lifetime_ps": 7.2, "percent_of_heat_capacity_that_carries_half_the_heat": 4.9}, "frequency_below_which_heat_is_carried_cm-1": {"50%": 52, "90%": 93}, "percent_of_heat_by_frequency_cm-1": {"0 to 20": 16, "20 to 40": 20, "40 to 60": 26, "60 to 80": 21, "80 to 100": 10, "100 to 120": 4, "over 120": 3}, "percent_of_heat_by_branch": {"1": 24, "2": 14, "3": 11, "4": 6, "5": 6, "6": 5, "7 to 30": 33}, "modes_that_carry_the_most_heat": [{"branch": 1, "at": "q = (1/13, 0, 0)", "equivalent_wavevectors": 4, "frequency_cm-1": 10, "speed_km_per_s": 1.9, "lifetime_ps": 250, "percent_of_heat": 3.2}, {"branch": 3, "at": "q = (1/13, 0, 1/3)", "equivalent_wavevectors": 8, "frequency_cm-1": 23, "speed_km_per_s": 3.5, "lifetime_ps": 30, "percent_of_heat": 2.2}, {"branch": 1, "at": "q = (1/13, 1/13, 1/3)", "equivalent_wavevectors": 8, "frequency_cm-1": 16, "speed_km_per_s": 1.8, "lifetime_ps": 130, "percent_of_heat": 2.1}, {"branch": 2, "at": "q = (0, 0, 1/3)", "equivalent_wavevectors": 2, "frequency_cm-1": 6, "speed_km_per_s": 1.8, "lifetime_ps": 660, "percent_of_heat": 2.0}, {"branch": 1, "at": "q = (0, 0, 1/3)", "equivalent_wavevectors": 2, "frequency_cm-1": 6, "speed_km_per_s": 1.8, "lifetime_ps": 660, "percent_of_heat": 2.0}, {"branch": 1, "at": "q = (1/13, 1/13, 2/3)", "equivalent_wavevectors": 8, "frequency_cm-1": 19, "speed_km_per_s": 1.8, "lifetime_ps": 97, "percent_of_heat": 1.3}, {"branch": 1, "at": "q = (1/13, 1/13, 0)", "equivalent_wavevectors": 4, "frequency_cm-1": 14, "speed_km_per_s": 1.8, "lifetime_ps": 140, "percent_of_heat": 1.3}, {"branch": 2, "at": "q = (1/13, 1/13, 0)", "equivalent_wavevectors": 4, "frequency_cm-1": 14, "speed_km_per_s": 1.8, "lifetime_ps": 130, "percent_of_heat": 1.1}], "heat_capacity_weighted_anharmonic_linewidth_percent_of_frequency": 3.2, "that_linewidth_without_four_phonon_scattering_percent": 1.4, "cubic_forces_at_classical_thermal_displacements_percent_of_harmonic": 25, "four_phonon_percent_of_heat_carrying_phonons_scattering": 24, "tunnelling_percent_of_conductivity": 10}, "structure": {"cell": {"a": 4.664, "c": 32.897}, "sites": [["Sr", "2a", 0, 0, 0], ["Sr", "4e", 0, 0, 0.2], ["Sr", "4e", 0, 0, 0.4043], ["Te", "4e", 0, 0, 0.099], ["Te", "4e", 0, 0, 0.3016], ["Se", "2b", 0, 0, 0.5]], "relaxed_in": "r²SCAN+rVV10", "starting_structure": "a calculated one from the Alexandria database"}, "ground_state": {"method": "r²SCAN+rVV10", "program": "dft", "energy_above_hull_meV_per_atom": 19, "magnetic_order": "none"}, "notes_on_the_results": {"notes": ["The conductivity would be 48% higher without four-phonon scattering, and 1% lower in the relaxation-time approximation. The rise without four-phonon scattering is more than those collisions' share suggests, partly since it rests on modes with little other scattering, which are sampled coarsely.", "Our own correction for the longest sound waves, which phono3py's mesh samples poorly, gives 5% of the conductivity.", "The grains' walls are taken to scatter every phonon. The conductivity in grains includes 0.28 W/(m K) of tunnelling, which was calculated again with the walls' scattering added to the modes' widths. The values by axis within one grain include tunnelling.", "Tunnelling isn't calculated again for the mean values without four-phonon scattering and with one isotope of each element, but is held at 0.28 W/(m K).", "By the fitted force constants, the lowest optical mode at Γ is 33 cm⁻¹, moving the atoms mostly perpendicular to c, with 46% of its kinetic energy on Sr (23% on Sr2 and 14% on Sr1), 44% on Te (33% on Te2 and 11% on Te1) and 10% on Se; and the lowest mode of the waves that double the cell, at the zone-boundary point q = (0, 0, 1), is 18 cm⁻¹, moving the atoms mostly perpendicular to c, with 45% of its kinetic energy on Sr (25% on Sr3 and 17% on Sr1), 41% on Te (36% on Te1) and 14% on Se. Under 40 cm⁻¹ the fit can be off by tens of cm⁻¹, and can hide a weak instability. A mode can be low because its atoms are heavy, so these shares needn't show which atom is held most loosely.", "A separate calculation of its harmonic spectrum, by frozen waves, found no imaginary mode at its own wavevectors."]}, "run_times": {"this_property": ["Drawing of randomly displaced supercells: 1 s on 4 vCPUs (AMD EPYC).", "r²SCAN+rVV10 single point, 86 runs: from 7 s (30 atoms, 6 k-points) to 38 s (50 atoms, 18 k-points) on 16 vCPUs (AMD EPYC), summing to 18 min.", "r²SCAN DFPT permittivity and Born charges with their ground state (10 atoms, 49 k-points, further k-points of its own for the field's response): 26 s on 16 vCPUs (AMD EPYC).", "phono3py and FourPhonon, phonon Boltzmann transport with three-phonon scattering and randomly sampled four-phonon processes, after a fit of force constants to given forces (10 atoms, 1,014 three-phonon q-points): 5.4 min on 16 vCPUs (AMD EPYC).", "Together these used 6.5 vCPU-hours."]}}